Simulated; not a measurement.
{"formula": "Pt2Au2Zn3", "space_group": "C2/m", "property": "orbital make-up of the electronic states", "method": {"name": "r²SCAN, with Löwdin's projections of the states", "program": "our DFT code", "known_error": "In our tests on 61 crystals, our DFT code and VASP agreed within 0.05 eV on a centre and 1 point on a share nine times in ten, but another choice of orbitals often changes a share by 10 to 60% of itself, and typically moves a centre by 0.1 eV, or by 0.3 for an early metal's d and 0.7 for a metal's p."}, "notes": ["Our DFT code projects the states on free atoms' orbitals, made orthogonal by Löwdin's method, and our own script averages over energy, so counts and shares are approximate.", "A shell's centre is the mean energy of the middle 80% of its filled states, over all its element's atoms, and its marks are the means around their 10% and 90% points. Its count includes its share of the bonds, so a formally empty shell has one too.", "In our tests against measurement (in arXiv:1505.05245 and arXiv:2007.11150), r²SCAN put the d states of Zn and Cd 1.6 to 3.2 eV too high.", "Energies are from the Fermi level, and states are counted down to −12 eV, or −17 for Zn 3d. A shell may have gaps between its marks, so its centre is a mean and needn't be a level. Weight in a distant band can pull a mark far out, and the centre too.", "Densities of states are of both spins, and are converged to about 5%, except beside narrow peaks and in dips. Those at the Fermi level are averaged over about 0.1 eV, so beside a steep edge they take in its tail.", "These states are calculated without spin–orbit coupling, which would split Au 5d and Pt 5d."], "caution": "Some of these results are doubtful; see the notes after them.", "values": {"filled_shells": {"Pt 5d": {"electrons_per_atom": 9.3, "centre_eV": -3.19, "lower_mark_eV": -5.9, "upper_mark_eV": -1.5}, "Au 5d": {"electrons_per_atom": 9.8, "centre_eV": -4.94, "lower_mark_eV": -6.9, "upper_mark_eV": -3.1}, "Zn 3d": {"electrons_per_atom": 10.0, "centre_eV": -7.49, "lower_mark_eV": -8.0, "upper_mark_eV": -6.4}}, "states_at_the_fermi_level_per_eV_per_atom": 0.25, "mean_states_per_eV_per_atom_in_ranges_from_the_fermi_level": {"−1.5 to 0 eV": 0.35, "−0.3 to 0 eV": 0.25, "0 to 0.3 eV": 0.25, "0 to 1.5 eV": 0.28}, "shares_at_the_fermi_level_percent": {"Pt 5d": 23, "Au 5d": 6, "Zn 3d": 1, "the rest": 70}, "states_at_the_fermi_level_per_eV_per_atom_of_its_element": {"Pt 5d": 0.2, "Au 5d": 0.051, "Zn 3d": 0.007}}, "structure": {"cell": {"a": 8.108, "b": 4.098, "c": 7.564, "beta": 116.27}, "sites": [["Pt", "4i", 0.2153, 0, 0.3694], ["Au", "4i", 0.2526, 0, 0.8656], ["Zn", "2a", 0, 0, 0], ["Zn", "4i", 0.494, 0, 0.2962]], "relaxed_in": "r²SCAN", "starting_structure": "a calculated one from the Alexandria database"}, "ground_state": {"method": "r²SCAN", "program": "our DFT code", "energy_above_hull_meV_per_atom": 99, "magnetic_order": "none"}, "notes_on_the_results": {"notes": ["Within 1.5 eV of the Fermi level the density of states, per eV and atom and averaged over about 0.1 eV, is highest (0.54) at −1.30 eV. Within 1.5 eV of the Fermi level it is lowest (0.25) at −0.05 eV.", "The rest of the states lies in shells that aren't named, such as most elements' outer s, or in no orbital, as between the atoms. At the Fermi level it is so large that the named shells are a poor description. Most metals' empty p shells aren't projected on, so their neighbours' counts and shares take in part of that weight."]}, "run_times": {"this_property": ["Our DFT code, r²SCAN single point with density of states (7 atoms, 10×10×10 k-mesh, 19×19×19 k-mesh for the density of states): 1.9 min on 16 vCPUs (Intel Xeon)."]}}